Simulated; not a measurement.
{"formula": "BaPdAuGaSn", "space_group": "P4/nmm", "property": "relaxed structure and formation energy", "method": {"name": "r²SCAN", "program": "dft", "known_error": "On alloys and other crystals with few anions or none in our tests, it missed measured formation enthalpies by 0.05 eV per atom and volumes by 1.5% on average. Its competing phases and elements may have used any of our builds. Put on one zero, their energies agreed within 0.13 meV per atom in nine of ten, but about one magnetic run in fifty ended in another state."}, "notes": ["A learned potential took the relaxation's first steps, and DFT finished it. No distortion of lower symmetry was looked for, except any that an order of spins or orbitals brings, so the crystal may be unstable against one.", "The values with spin–orbit coupling rest on a further run, with no atom moved. All the others leave it out.", "The hull is built from a list of measured and predicted phases of these elements, in the same method. Most of those were relaxed by a learned potential and then loosely by DFT, which in a few left the potential's cell as it was.", "In our tests the cohesive energies of 22 transition metals missed by 0.4 eV per atom on average, and a compound carries its elements' errors in proportion.", "The states at the Fermi level are averaged over about 0.1 eV.", "Our list of phases has no other structure of this formula, so none was compared.", "r²SCAN puts grey tin, the reference for Sn, about 0.1 eV per atom too far below white tin, the metal (against the real difference in Mehl et al., arXiv:2010.07168). So a metal's formation energy can be about 0.1 eV too high for each Sn atom, as our fit to measured intermetallics also finds, with a wide scatter. That changes its energy above the hull only where elemental Sn is a competing phase."], "values": {"formation_energy_eV_per_atom": -0.69, "energy_above_hull_meV_per_atom": 57, "cohesive_energy_eV_per_atom": 3.82, "band_gap_eV": 0.0, "states_at_fermi_level_per_eV_per_atom": 0.52, "unenhanced_sommerfeld_coefficient_mJ_per_K2_per_mol_of_atoms": 1.21, "density_g_per_cm3": 8.74, "volume_Å3_per_atom": 23.9, "magnetic_order": "none", "formation_energy_with_spin_orbit_eV_per_atom": -0.698, "band_gap_with_spin_orbit_eV": 0.0, "states_at_fermi_level_with_spin_orbit_per_eV_per_atom": 0.5, "dimensions_of_bonding": 3, "is_polar": false, "nearest_neighbours_Å": {"Au–Ga": 2.66, "Pd–Sn": 2.67, "Ba–Ga": 3.53}, "neighbours": {"Ba": "4 Ga at 3.53 Å, 4 Au at 3.59 Å, 4 Sn at 3.65 Å and 4 Pd at 3.65 Å [1 more Sn at 4.08 Å]", "Pd": "4 Sn at 2.67 Å, 4 Pd at 3.32 Å and 4 Ba at 3.65 Å", "Au": "4 Ga at 2.66 Å, 1 Sn at 2.90 Å and 4 Ba at 3.59 Å", "Ga": "4 Au at 2.66 Å, 4 Ga at 3.32 Å and 4 Ba at 3.53 Å", "Sn": "4 Pd at 2.67 Å, 1 Au at 2.90 Å and 4 Ba at 3.65 Å [1 more Ba at 4.08 Å]"}, "lowest_mixture_of_other_formulas": [{"formula": "BaAuSn", "space_group": "Imm2", "share_of_atoms": 0.6, "formation_energy_eV_per_atom": -0.807, "structure_is_from": "OQMD"}, {"formula": "PdGa", "space_group": "P2_13", "share_of_atoms": 0.4, "formation_energy_eV_per_atom": -0.656, "structure_is_from": "the Materials Project"}], "energy_above_that_mixture_meV_per_atom": 57}, "structure": {"origin_choice": 2, "cell": {"a": 4.69, "c": 10.863}, "sites": [["Ba", "2c", 0.25, 0.25, 0.2576], ["Pd", "2a", 0.75, 0.25, 0], ["Au", "2c", 0.25, 0.25, 0.6152], ["Ga", "2b", 0.75, 0.25, 0.5], ["Sn", "2c", 0.25, 0.25, 0.8821]], "relaxed_in": "r²SCAN", "before_relaxation": {"source": "a calculated one from the Open Quantum Materials Database", "space_group": "P4/nmm", "origin_choice": 2, "cell": {"a": 4.737, "c": 10.951}, "sites": [["Ba", "2c", 0.25, 0.25, 0.2554], ["Pd", "2a", 0.75, 0.25, 0], ["Au", "2c", 0.25, 0.25, 0.6184], ["Ga", "2b", 0.75, 0.25, 0.5], ["Sn", "2c", 0.25, 0.25, 0.882]]}}, "notes_on_the_results": {"notes": ["The formation energy is relative to bcc Ba, fcc Pd (ferromagnetic in r²SCAN, unlike the real metal; the moments lower that metal by about 10 meV per Pd atom), fcc Au, α-Ga and grey Sn.", "No lower state came from starting with parallel spins."]}, "run_times": {"relaxation_and_ground_state": ["The learned potential PET-MAD, first guess at the structure, which DFT may not use (10 atoms): 35 s on 4 vCPUs (AMD EPYC).", "r²SCAN single point, 5 runs (10 atoms): from 15 s (128 k-points, light settings) to 32 s (384 k-points) on 4 vCPUs (Intel Xeon), summing to 2.1 min.", "r²SCAN relaxation (10 atoms, 192 k-points, 5 steps): 8 s on 16 vCPUs (AMD EPYC).", "r²SCAN single point with band energies (10 atoms, 196 k-points, bands at 111 k-points): 25 s on 16 vCPUs (Intel Xeon).", "r²SCAN single point with density of states (10 atoms, 72 k-points, 576-point k-mesh for the density of states): 31 s on 4 vCPUs (Intel Xeon).", "r²SCAN+SOC single point with density of states (10 atoms, 72 k-points, 576-point k-mesh for the density of states): 20 s on 16 vCPUs (AMD EPYC).", "Together these used 27 vCPU-minutes."]}}